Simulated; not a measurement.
{"formula": "ScMgAuSn", "space_group": "Pmmm", "property": "Mössbauer parameters", "of": {"nucleus": "197Au"}, "method": {"name": "r²SCAN", "program": "dft", "known_error": "Those of linear gold(I) were 11 to 38% too small, and those of square-planar gold(III) up to 1.9 mm/s off, most of all where the measured one is near zero."}, "notes": ["Spin–orbit coupling is left out, which can move the gradients at and beside Au and Sn. In our tests it moved some heavy elements' by next to nothing, and Bi's in Bi₂Se₃ by over half.", "The line was fitted to shifts from −1.47 to +2.45 mm/s, so one outside that range may be further off."], "values": {"sites": {"Au": {"isomer_shift_mm_per_s": null, "quadrupole_splitting_mm_per_s": 0.83, "Vzz_1e21_V_per_m2": 7.87, "asymmetry": 0.05, "Vzz_axis": "along b"}}}, "structure": {"cell": {"a": 4.054, "b": 4.357, "c": 4.552}, "sites": [["Sc", "1a", 0, 0, 0], ["Mg", "1g", 0, 0.5, 0.5], ["Au", "1d", 0.5, 0, 0.5], ["Sn", "1f", 0.5, 0.5, 0]], "relaxed_in": "r²SCAN", "starting_structure": "a calculated one from the Alexandria database"}, "ground_state": {"method": "r²SCAN", "program": "dft", "energy_above_hull_meV_per_atom": 100, "magnetic_order": "none"}, "notes_on_the_results": {"notes": ["The parameters are for atoms at rest. Velocities are for the γ ray of 77.3 keV. The splitting has the sign of eQVzz, for the ground level's tabulated quadrupole moment Q of +547 mb (Stone, IAEA, INDC(NDS)-0833, 2021).", "At Au the isomer shift comes out as +3.82 mm/s.", "By Löwdin's projections in the DFT code, Au's d orbitals hold 9.69 electrons, and dxy + dx²−y² − (dxz + dyz)/2 − dz² is −0.04, with z along the axis of Vzz. These counts move charge from anions to cations, so they compare only between sites with like neighbours, and to about 0.03 electron. A positive imbalance makes Vzz more positive, but uneven p orbitals, which aren't counted, often outweigh it.", "The isomer shift is against a source in Pt, from the density at the nucleus by a straight line that is fitted to the measured shifts of 12 sites. It misses those by nearly a fifth of their range, so the shift isn't given as a value."]}, "run_times": {"this_property": ["r²SCAN single point with electric field gradients (4 atoms, 12,240 k-points): 3.9 min on 4 vCPUs (Intel Xeon).", "r²SCAN single point with electric field gradients on a coarser k-mesh as a check (4 atoms, 4,732 k-points): 82 s on 4 vCPUs (Intel Xeon).", "r²SCAN single point (4 atoms, 2,640 k-points): 31 s on 4 vCPUs (AMD EPYC).", "Together these used 23 vCPU-minutes."]}}